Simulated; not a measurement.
{"formula": "MgZn3Al2", "space_group": "C2/c", "property": "optical response and colour of a metal", "method": {"name": "r²SCAN", "program": "dft", "known_error": "In our tests on 21 metals, its reflectance near 633 nm missed the measured one by 4 percentage points in the median, but by 19 to 28 in copper, TiN and AuAl₂, and in an earlier test by 38 in VN."}, "notes": ["The spectrum is that of independent particles, without local fields or spin–orbit coupling. The free electrons' damping isn't calculated, but taken as 0.1 eV. The transitions between bands are smeared by 0.1 eV, and their lifetimes, which would smooth peaks and dips, are left out.", "A reflectance is a flat surface's at normal incidence, and the colour is that of its mirror reflection in daylight. They and ε are means over polarisations. The film is free-standing and has that mean ε, and the sunlight is AM1.5G. The sphere is far smaller than the wavelength, and a value for a range is a mean over photon energy. The dip is the lowest clear local minimum from 390 to 750 nm, and its place is only rough.", "The lowest plasmon is taken as the first energy at which ε₁ rises through zero with an ε₂ under 2, or under 5 if that zero is sharp. The strongest peak of energy loss can lie far higher. Over 8 eV ε₁ often grazes zero, so the plasmon can be many eV wide, and another zero could have counted. Its energy hasn't been tested against measurement."], "values": {"unscreened_plasma_energy_of_free_electrons_eV": 8.81, "least_unscreened_plasma_energy_over_polarisations_eV": 8.6, "polarisation_of_plasmon_and_onset": "none, as they are those of the mean ε", "lowest_plasmon_eV": 13.61, "interband_onset_eV": null, "reflectance_percent": {"450 nm": 86, "550 nm": 79, "633 nm": 81, "650 nm": 81}, "permittivity_at_633_nm": {"ε1": -28, "ε2": 23}, "dip_in_reflectance": {"wavelength_nm": 570, "reflectance_percent": 78}, "interband_ε2": {"0.5 eV": 215, "0.75 eV": 77, "1 eV": 40, "1.25 eV": 25, "1.5 eV": 20, "2 eV": 22, "3 eV": 8.0, "5 eV": 1.3}, "plasmonic_quality_−ε1/ε2_at_633_nm": 1.2, "colour_CIELAB": {"L*": 92, "a*": 1, "b*": -4, "C*": 4}, "sunlight_absorbed_by_an_opaque_piece_percent": 13, "daylight_through_a_10_nm_film_percent": 11, "width_of_hyperbolic_range_eV": 0.0, "absorption_of_a_small_sphere_in_water_um2_per_um3": {"400 to 700 nm": 5.0, "700 to 1350 nm": 1.1}, "mean_interband_ε2_from_800_to_2500_nm": 59}, "structure": {"cell": {"a": 4.903, "b": 8.572, "c": 9.326, "beta": 100.05}, "sites": [["Mg", "4e", 0, 0.5723, 0.25], ["Zn", "4e", 0, 0.9081, 0.25], ["Zn", "8f", 0.2373, 0.0857, 0.4972], ["Al", "4c", 0.25, 0.25, 0], ["Al", "4e", 0, 0.2432, 0.25]], "relaxed_in": "r²SCAN", "starting_structure": "a calculated one from the Alexandria database"}, "ground_state": {"method": "r²SCAN", "program": "dft", "energy_above_hull_meV_per_atom": 117, "magnetic_order": "none"}, "notes_on_the_results": {"notes": ["The free electrons' plasma energy is 8.81 eV (9.1 along c, 8.7 perpendicular to the bc plane and 8.6 along b). With the transitions between bands, the lowest plasmon lies at 13.61 eV, where the mean ε₁ rises through zero and ε₂, with the free electrons' part, is 0.38.", "The mean ε₂ of the transitions between bands is already over 1 at 0.3 eV, the lowest energy that is looked at, so no onset is given. A clear window, in which it stays under 1 just above the plasmon, is looked for only where the plasmon lies under 5 eV.", "The absorption of a small sphere of it in water has no strong, clear peak between 0.5 and 5 eV, but rises to 49 μm² per μm³ by 5 eV. The sphere's plasmon needs ε₁ near −3.5 and a small ε₂."]}, "run_times": {"this_property": ["r²SCAN single point with independent-particle optics (12 atoms, 300 k-points, 115 bands, k·p interpolation between the k-points): 42 s on 16 vCPUs (AMD EPYC)."]}}